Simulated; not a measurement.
{"formula": "MnPt5Cu2", "space_group": "I4/mmm", "property": "Bader charges", "method": {"name": "r²SCAN, with Bader's analysis of the density", "program": "our DFT code", "known_error": "In our tests on over 100 crystals, our DFT code's and VASP's mean charges of an element differed by 0.01 e in the median, and by about 0.3 e at most, in perchlorates, where our DFT code's match a calculation with all the electrons."}, "notes": ["Sites are numbered by element in the order of the structure's list, and are given only where an element's atoms differ by 0.05 e or more.", "A Bader charge is not an oxidation state: in a salt it's usually smaller, and in an alloy it also counts how the atoms share the space.", "Our own script averages the atoms' charges, and gives any maximum of the density on a bond between two like atoms of a non-metal or metalloid to those atoms.", "Electrons between the atoms, as in an electride, count as an atom's unless the density has a maximum there.", "The values leave out spin–orbit coupling.", "The remaining notes are on the crystal's structure and ground state.", "r²SCAN can give a metal moments that are too large, or that the real one lacks, and can choose the wrong order."], "structure": {"cell": {"a": 3.915, "c": 14.855}, "sites": [["Mn", "2a", 0, 0, 0], ["Pt", "2b", 0, 0, 0.5], ["Pt", "8g", 0, 0.5, 0.1306], ["Cu", "4e", 0, 0, 0.2506]], "relaxed_in": "r²SCAN", "starting_structure": "a calculated one from the Alexandria database"}, "values": {"mean_charges_e": {"Mn": 1.13, "Pt": -0.38, "Cu": 0.38}, "charges_of_unlike_sites_e": {"Pt1": -0.3, "Pt2": -0.4}, "mean_basin_volumes_Å3": {"Mn": 9.5, "Pt": 16.8, "Cu": 10.2}}, "ground_state": {"method": "r²SCAN", "program": "our DFT code", "energy_above_hull_meV_per_atom": 20, "magnetic_order": "ferromagnetic"}, "run_times": {"this_property": ["Our DFT code, r²SCAN single point with Bader charges (8 atoms, 784 k-points, spin-polarised): 2.6 min on 4 vCPUs (Intel Xeon)."]}}